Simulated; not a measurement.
{"formula": "Ho5Sb3", "space_group": "P6_3/mcm", "property": "surface energy and work function", "of": {"face": "(0 0 0 1)", "termination": "half a plane of Ho, with Ho3Sb3 at 1.55 Å beneath it as cut"}, "method": {"name": "r²SCAN+rVV10 on a slab", "program": "our DFT code", "known_error": "In our r²SCAN tests on four faces of Fe and Ni, work functions were 0.25 to 1.0 eV too low, and Fe's mean surface energy matched measurement; other magnets' are untested."}, "notes": ["The slab was started in the crystal's magnetic order, and no other was tried at the face.", "The surface stress is rough: in our test on one face of a metal, it went from 0.8 to 1.9 N/m with the mesh and the thickness.", "The cut leaves half of one plane on each side, and a face that ends in a whole plane can have very different values.", "The cut breaks 20.6 Ho–Ho (3.10 to 3.80 Å) and 17.6 Ho–Sb (3.15 to 3.34 Å) bonds per nm², for the two new faces together.", "The slab is bare and stoichiometric. A learned potential (PET-OMat) chose its cut and starting positions, from which r²SCAN+rVV10 relaxed it. A reconstruction may have been missed, and no other thickness was tried.", "The values leave out spin–orbit coupling.", "The remaining notes are on the crystal's structure and ground state.", "Ho is calculated as trivalent, with its 4f electrons held in the core, so their moment and levels are left out. Its PAW file is pslibrary's, regenerated with an added f projector that was set by agreement with VASP.", "The ground state's values with spin–orbit coupling are our DFT code's without it, plus the changes that VASP finds in r²SCAN, since our DFT code can't add it with our PAW files that hold 4f electrons in the core."], "caution": "The crystal's structure or ground state is in some doubt; see the notes after the results.", "structure": {"cell": {"a": 8.867, "c": 6.207}, "sites": [["Ho", "4d", "1/3", "2/3", 0], ["Ho", "6g", 0.2475, 0, 0.25], ["Sb", "6g", 0.6121, 0, 0.25]], "relaxed_in": "r²SCAN+rVV10", "starting_structure": "a calculated one from the Materials Project", "slab": {"atoms": 32, "thickness_A": 12.4, "surface_cell": {"a": 8.87, "b": 8.87, "gamma": 120.0}}}, "values": {"surface_energy_J_per_m2": 1.19, "work_function_eV": 2.89, "tensile_surface_stress_averaged_over_directions_N_per_m": 1.1, "outer_atoms_move_out_from_slab_middle_A": {"Ho": -0.04}}, "ground_state": {"method": "r²SCAN+rVV10", "program": "our DFT code", "energy_above_hull_meV_per_atom": 0, "magnetic_order_without_4f_moments": "ferromagnetic", "kind_of_order_is_decided_in_this_method": false}, "notes_on_the_results": {"notes": ["Another cut of this face gives 1.16 J/m², as the mean of its two sides.", "The remaining notes are on the crystal's structure and ground state.", "Learned potentials relaxed some other structures of this formula and put them higher, and DFT didn't calculate them, so one may still be lower.", "The magnetic order is undecided, since a rougher run with opposed spins, which are slight within the atomic spheres, ended near or below parallel spins and wasn't followed up. DFT often gives a metal weak moments, outside its 4f shells, that the real one lacks, so this one's may not be real. In the real crystal, ordered 4f spins can induce such weak moments, and set their order."]}, "run_times": {"this_property": ["The learned potential PET-OMat, first guess at the structure, which DFT may not use (16 atoms): 8 s on 4 vCPUs (AMD EPYC).", "The learned potential PET-OMat, screening and relaxations of candidate slabs, 3 runs (at most 96 atoms): from 43 s (1 face) to 1.9 min (11 faces) on 16 vCPUs, summing to 3.5 min.", "Our DFT code, r²SCAN+rVV10 relaxation in a fixed cell, 5 runs (spin-polarised, cell with vacuum): from 82 s (32 atoms, 25 k-points, 5 steps) to 15 min (48 atoms, 20 k-points, 5 steps) on 16 vCPUs (AMD EPYC), summing to 29 min.", "Our DFT code, r²SCAN+rVV10 single point, 8 runs (spin-polarised): from 42 s (16 atoms, 539 k-points) to 24 min (48 atoms, 35 k-points, cell with vacuum) on 16 vCPUs (AMD EPYC), summing to 47 min.", "Together these used 21 vCPU-hours.", "These runs were for 5 cuts of its faces together."]}}